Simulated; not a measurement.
{"film": "amorphous In–Ga–Zn oxide (In:Ga:Zn = 1:3:2)", "defect": "one F in place of an O", "series": "F atoms in place of O in amorphous In–Ga–Zn oxide (In:Ga:Zn = 1:3:2), from site to site", "method": "Plane-wave PAW DFT in our DFT code, at the one k-point (¼, ¼, ¼) and at the film's own fixed lattice. r²SCAN found the structures, with the middle of a smooth cutoff at 330 eV in the searches and then at 540 eV. HSE06, DD-PBE0 and HISS are single points at those structures, at 510 eV. DD-PBE0 has 1/ε∞ = 0.294 of exact exchange, by the film's calculated ε∞, and HISS is a double range-separated hybrid. An even number of electrons was relaxed without spin, and then tested for a lower magnetic state in r²SCAN, but not in the hybrids. \"HSE06, relaxed\" is no single point, but has each structure converged again in HSE06. At each charge DFT relaxed starting structures about the site. Where a first round of those gave a form of the wanted sort, with an even number of electrons, a learned potential proposed more. The lowest form of that sort was taken, which needn't be the lowest in the cell. Where hops were searched, it then settled, step by step, into any lower minimum that it reaches with its charge kept, either over less than 0.2 eV or, if that minimum is no hop away, by a way no higher than its lowest hop. The film wasn't annealed about it. At +1 it's the ion F⁻ at the chosen O's site, or within 2.5 Å of it. At −1, r²SCAN searched for a form that traps two further electrons on metals, of which one lies within 4.2 Å of that site or of the ion. Where there is none, or the level (+1/−1) lies over the conduction edge, it's a shallow donor as far as this search shows, and any such trap is at most metastable. Its starts had the ion at or beside its site, so that form and level are for an ion that has had no time to diffuse away. Parting into a neutral vacancy and a distant ion is often lower, and is estimated apart, where both were calculated. That adds the vacancy's formation energy to that of the added ion that is its cell's lowest in r²SCAN, with no interaction or barrier. Charge 0 wasn't searched, since all three traps of one electron that we tested gave it to the band in a larger cell. A formation energy has the Fermi level at the same method's conduction edge, counts F from ½F₂ and O from ½O₂ at rest, and has Kumagai and Oba's correction for a charge's images. A level (q/q′) is the Fermi level at which those charges' lowest forms tie. Unless they say otherwise, levels are counted from the same method's conduction edge in the perfect cell, with its atoms at rest, so a positive one is in the band. The valence edge is that cell's highest filled level, and a level under it means that the holes would rather be in the band. Two charges' forms may lie at different places, and what is calculated from both then includes the energy of that move. The edges are from a 2×2×2 mesh through Γ. Electrons that spread over more than a quarter of the atoms are the band's, and give no value. Atoms' charges and spins, lengths and harmonic wavenumbers are r²SCAN's, the last with all but the defect's own atoms held. A free energy adds the ideal gases, those atoms' modes and an O₂'s spin states, less the chosen O's three modes for each O of the film that those atoms include or replace, and no other change in the film's vibrations or edges. To see whether the glass itself had relaxed, each of r²SCAN's forms was undone and relaxed, which can miss a gain. A form one hop away wasn't, and may include one. It's the end of a hop that was recorded, and others may end lower. In, Ga and Zn count as bonded to O, F or N within 2.65, 2.35 and 2.5 Å, and to Cl within 0.35 more. Two anions are bonded within 2.1 Å, or 2.3 with Cl. A metal's count of O leaves out an added O₂. Its bond to O is broken or made if it passes that length by 0.15 Å on both sides. Coordinates are in Å from the middle of the defect's anions, or from the O that has most of a lone hole, as are a form's distances to the chosen site and to other forms. The film's change leaves out any atom that is added or taken out, with its bonds.", "film's_making": "The film is modelled by 8 cubic, periodic and stoichiometric cells of 168 atoms, with no surface and no hydrogen of their own. A learned potential cooled each from a melt, at 10 K/ps from 1,900 to 700 K, at no pressure. r²SCAN relaxed the cells to zero pressure, though a cube keeps a shear stress of about 1 GPa, and aged them: it put a vacancy (neutral, and +2) or a proton at each O, or a hydride beside each metal atom, relaxed, undid that and relaxed again, and kept any form that was over 0.04 eV lower with no O–O or metal–metal bond. A wider search can still find lower ones. A sputtered or ALD film isn't made so, and its structure may differ.", "known_errors": "At 30 sites of ten such defects in three compositions, r²SCAN's search was repeated with up to twice the starts and other random shakes. Of their 55 forms, 51 kept their energy within 0.05 eV. The other four differed by 0.3 to 0.5 eV (20 to 35% of r²SCAN's mean gap), two each way, so a search can miss a lower form. The two that fell were among the five traps beside F or Cl, so the level (+1/−1) may well be too high, there by 0.15 eV. In cells four times as large, relaxed again in r²SCAN at the lower cutoff and with no new search, 55 formation energies moved by 0.13 eV, and 39 levels by 0.12 (root mean squares; both about 9% of that gap). Those of charged added O, of two holes and of two trapped electrons moved by up to 0.5. At the same structures, 16 r²SCAN levels differed in VASP by 0.04 eV, and 47 formation energies by 0.08 (root mean squares; 3 and 6% of that gap). From each method's conduction edge, 27 two-electron levels of added O, and of N, F or Cl in an O's place, lay on average 0.60 eV higher in r²SCAN than in the RPA with G₀W₀'s edge, and 0.42 higher in HSE06 (20 and 14% of G₀W₀'s gap). DD-PBE0's and HISS's differed from the RPA's by 2 and 4% of it (root mean squares).", "lab_check": "No energy or level of this defect in an amorphous film was compared with a measurement, so those and their trends with composition are unchecked. In crystals, the enthalpies of making ZnF₂ and GaF₃ from their metals' oxides and F₂, with O₂ given off, were compared with measured ones, at 298 K and with r²SCAN's harmonic modes. HSE06's were 2.5% off (0.05 eV for each F; a root mean square), within our bar of 0.2 eV, r²SCAN's and DD-PBE0's 3%, and HISS's 6%. In crystalline In₂O₃ and ZnO, r²SCAN's search found no form that traps further electrons. That agrees with measured films of In₂O₃ and (Mg,Zn)O, in which F is a shallow donor, though most of their F gives no carrier. HSE06's gap of amorphous InGaZnO₄ is 21% under measured ones, and DD-PBE0's and HISS's are 8 to 9% over.", "cell": {"atoms": "In12 Ga36 Zn24 O96", "side_Å": 12.92, "film's_density_g/cm³": 5.48}, "site": "cell 4, site 145 (In2Ga), an O that was chosen at random, apart from its cell's others", "that_O_in_the_perfect_film": {"its_metals_(and_how_many_O_each_has)": "Ga at 1.85 Å (5 O), In at 2.09 Å (5 O), In at 2.09 Å (6 O)", "Bader_charge_e": -1.28, "electron's_potential_energy_over_the_mean_at_O_eV": 0.24, "atoms_within_3.5_Å_of_it_xyz": "O 0.00 0.00 0.00; Ga 1.04 0.63 1.39; In 0.71 -1.68 -1.02; In -0.55 1.72 -1.05; O -0.39 2.13 1.34; O 2.59 -0.08 0.43; O -1.23 -1.58 -1.82; O -2.60 1.51 -0.33; O 1.95 -0.65 -2.33; Ga 2.78 0.65 -1.33; O 1.13 -0.43 2.91; Ga -2.40 -1.99 -0.46; O 1.76 2.24 -1.38; O -0.73 0.96 -3.02; Ga -2.21 1.96 1.42; O -2.95 -1.14 1.09"}, "cell's_gap_eV": {"r²SCAN": 1.77, "HSE06": 2.94, "DD-PBE0": 4.08, "HISS": 3.84, "HSE06, relaxed": 2.99}, "calculated_static_permittivity_in_the_correction": 11.3, "charges": [{"charge": "+1", "starting_structures": "25", "it_is": "a fluoride ion", "its_anions": [{"atom": "F", "its_metals_(and_how_many_O_each_has)": "Ga at 1.98 Å (4 O), In at 2.24 Å (4 O), In at 2.29 Å (5 O)", "Bader_charge_e": -0.79}], "from_the_chosen_site_Å": 0.12, "film's_change": {"furthest_move": "In by 0.24 Å"}, "atoms_within_3.5_Å_xyz": "F 0.00 0.00 0.00; Ga 1.13 0.78 1.42; In 0.69 -1.77 -1.20; In -0.52 1.92 -1.14; O -0.30 2.13 1.22; O 2.51 0.01 0.38; O -1.23 -1.34 -1.81; O -2.52 1.55 -0.39; O 1.89 -0.56 -2.36; Ga -2.40 -1.87 -0.49; O 1.15 -0.33 2.88; Ga 2.76 0.72 -1.39; O 1.71 2.30 -1.40; Ga -2.16 2.02 1.36; O -2.91 -1.02 1.06; O -0.68 1.10 -3.06; O -1.42 -3.16 0.43", "its_own_atoms'_wavenumbers_cm⁻¹": [422, 326, 182], "formation_energy_eV": {"r²SCAN": -0.7, "HSE06": -0.41, "DD-PBE0": 0.04, "HISS": -0.07, "HSE06, relaxed": -0.39}, "of_which_the_images'_correction_in_r²SCAN_eV": 0.14, "to_add_for_a_free_energy_eV": {"against": "1 bar of F₂ and 0.2 bar of O₂", "100 °C": -0.07}}, {"charge": "−1", "starting_structures": "52, of which 28 shared their charge with a band, or had no bond to hold it", "it_is": "a fluoride ion, with two electrons trapped near it", "its_anions": [{"atom": "F", "its_metals_(and_how_many_O_each_has)": "Ga at 1.97 Å (4 O), In at 2.15 Å (4 O)", "Bader_charge_e": -0.8}], "trapped_electrons": {"of_the_highest_filled_level": "In with 4 O has 29% (and gains 0.83 e), Ga with 4 O has 5% (and gains 0.05 e)", "closest_of_those_metals": "In–Ga at 3.05 Å, against 3.11 in the perfect film"}, "from_the_chosen_site_Å": 1.35, "film's_change": {"furthest_move": "O by 0.36 Å", "bonds_made": "1 In–O"}, "atoms_within_3.5_Å_xyz": "F 0.00 0.00 0.00; Ga 1.14 1.54 0.49; In 0.99 -0.58 -1.82; O 1.40 0.57 2.08; O 2.56 0.76 -0.62; O -2.77 -0.26 0.14; Ga -2.18 -1.11 -1.39; O -0.94 -0.52 -2.64; O -0.24 2.84 0.64; Ga 0.52 -0.87 2.79; O -1.46 -2.56 -0.49; O 1.69 -2.31 -0.99; O -1.30 -0.84 2.63; Zn -2.11 -1.91 1.17; In -0.21 2.56 -2.04; Ga -2.05 2.78 0.46", "its_own_atoms'_wavenumbers_cm⁻¹": [358, 346, 180], "trapped_electrons'_Kohn–Sham_level_from_the_conduction_edge_eV": {"r²SCAN": 0.0, "HSE06": -0.46, "DD-PBE0": -1.36, "HISS": -0.79, "HSE06, relaxed": -0.68}, "formation_energy_eV": {"r²SCAN": 0.22, "HSE06": 0.01, "DD-PBE0": -0.39, "HISS": -0.07, "HSE06, relaxed": -0.03}, "of_which_the_images'_correction_in_r²SCAN_eV": 0.1, "to_add_for_a_free_energy_eV": {"against": "1 bar of F₂ and 0.2 bar of O₂", "100 °C": -0.07}}], "between_the_charges'_forms_in_r²SCAN_Å": {"+1 and −1": 1.2}, "levels_from_the_conduction_edge_eV": {"(+1/−1)": {"r²SCAN": 0.46, "HSE06": 0.21, "DD-PBE0": -0.22, "HISS": 0.0, "HSE06, relaxed": 0.18}}, "stablest_of_these_charges_at_the_conduction_edge,_before_any_hop": {"r²SCAN": "+1", "HSE06": "+1", "DD-PBE0": "−1", "HISS": "−1", "HSE06, relaxed": "+1"}, "those_methods_agree_on_it": false, "formation_energy_of_this_site's_bare_vacancy,_before_any_settling_elsewhere,_by_charge_eV": {"+2": {"r²SCAN": 3.43, "HSE06": 3.67, "DD-PBE0": 4.68, "HISS": 4.65, "HSE06, relaxed": 3.71}, "0": {"r²SCAN": 3.68, "HSE06": 3.46, "DD-PBE0": 3.56, "HISS": 3.92, "HSE06, relaxed": 3.46}}, "energy_of_filling_it_from_½F₂,_with_electrons_at_the_conduction_edge_eV": {"from charge 0 to +1": {"r²SCAN": -4.37, "HSE06": -3.87, "DD-PBE0": -3.51, "HISS": -3.99, "HSE06, relaxed": -3.85}, "from charge +2 to +1": {"r²SCAN": -4.12, "HSE06": -4.08, "DD-PBE0": -4.63, "HISS": -4.72, "HSE06, relaxed": -4.1}}, "if_it_parts_into_that_vacancy_and_a_distant_ion": {"added_ions_compared_in_this_cell": 2, "formation_energy_of_the_lowest_at_−1_eV": {"r²SCAN": -3.42, "HSE06": -3.43, "DD-PBE0": -3.95, "HISS": -4.0, "HSE06, relaxed": -3.46}, "its_sum_with_the_neutral_vacancy's_eV": {"r²SCAN": 0.26, "HSE06": 0.03, "DD-PBE0": -0.4, "HISS": -0.09, "HSE06, relaxed": 0.0}, "that_sum_over_the_searched_form_at_−1_eV": {"r²SCAN": 0.04, "HSE06": 0.02, "DD-PBE0": -0.01, "HISS": -0.02, "HSE06, relaxed": 0.03}, "level_(+1/−1)_with_that_sum,_from_the_conduction_edge_eV": {"r²SCAN": 0.48, "HSE06": 0.22, "DD-PBE0": -0.22, "HISS": -0.01, "HSE06, relaxed": 0.19}}, "notes": ["At charge −1, in r²SCAN, the highest filled level lies over the conduction edge or within 0.3 eV of it, so in a larger cell the band may take its electrons.", "In r²SCAN, HSE06 and relaxed HSE06 it's a shallow donor here, unless the ion can leave its site behind, and this form at −1 is at most metastable."], "note_on_the_runs": "A run of rough relaxations has up to four, with the time of all and the steps of the longest.", "run_times": ["rough r²SCAN relaxations of a search, in our DFT code, 25 runs (168 atoms): 109 to 1,213 s each on 4 vCPUs (AMD EPYC, Intel Xeon).", "relaxations with a learned potential, and not DFT (168 atoms): 7 s on one shared H100.", "r²SCAN relaxation and single point, in our DFT code, 2 runs (168 atoms): 271 to 273 s each on 8 vCPUs (Intel Xeon).", "single points in HSE06, DD-PBE0, HISS, with the search for lower states, in our DFT code, 2 runs (168 atoms): 51 to 55 s each on one H100.", "HSE06 relaxation and single point, in our DFT code, 2 runs (168 atoms): 24 to 33 s each on one H100.", "r²SCAN force constants by finite differences, in our DFT code, 3 runs (168 atoms): 166 to 412 s each on 8 vCPUs (AMD EPYC, Intel Xeon).", "the molecule F₂ in each method, with its modes, in our DFT code (2 atoms): 341 s on 8 vCPUs (Intel Xeon).", "the molecule O₂ in each method, in our DFT code (2 atoms): 68 s on one H200.", "rough r²SCAN relaxations of a search, in our DFT code (168 atoms): 7 s on one H200.", "r²SCAN relaxation and single point, in our DFT code (168 atoms): 17 s on one H200.", "single points in HSE06, DD-PBE0, HISS, with the search for lower states, in our DFT code (168 atoms): 49 s on one H200.", "HSE06 relaxation and single point, in our DFT code (168 atoms): 21 s on one H200.", "single points in r²SCAN, HSE06, DD-PBE0, HISS, with the search for lower states, in our DFT code (168 atoms): 129 s on one H200.", "single points in HSE06, with the search for lower states, in our DFT code (168 atoms): 38 s on one H200."]}